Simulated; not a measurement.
{"formula": "V3Rh5Pd", "space_group": "P6_3/mcm", "property": "electric field gradients and quadrupole couplings", "method": {"name": "r²SCAN", "program": "our DFT code", "known_error": "In our tests on 74 crystals, none a known magnet or with a U, 83 quadrupole couplings lay typically 10% from the measured ones, but small ones can be far off, and in four salts with nearly degenerate d orbitals Fe's Mössbauer splittings were mostly 1.6 to 3 times too large."}, "notes": ["The gradients are for atoms at rest. Vzz is the tensor's principal value of largest size. A coupling is the size of eQVzz/h, for the isotope's tabulated quadrupole moment Q (Stone, IAEA, INDC(NDS)-0833, 2021). A site's number counts its element's sites in the structure's order.", "The gradient at Pd is what is left of large parts that cancel. In our repeats of gradients over 0.3 × 10²¹ V/m² that passed our other checks, our DFT code's and VASP's sizes differed by over a quarter at 3 of 36 sites of Pd and 12 of 55 of Pt.", "The gradients are those of the magnetic state, whose order, uneven filling of the orbitals or slight distortion can give a site a gradient or an asymmetry that the structure's symmetry forbids. Where it makes a site's atoms differ, the largest is given. An NQR line leaves out the hyperfine field of that order, which would split it.", "The remaining notes are on the crystal's structure and ground state.", "r²SCAN can give a metal moments that are too large, or that the real one lacks, and can choose the wrong order."], "caution": "Some of these results are doubtful; see the notes after them.", "structure": {"cell": {"a": 7.33, "c": 5.327}, "sites": [["V", "6g", 0.3383, 0, 0.25], ["Rh", "4d", "1/3", "2/3", 0], ["Rh", "6g", 0.666, 0, 0.25], ["Pd", "2b", 0, 0, 0]], "relaxed_in": "r²SCAN", "starting_structure": "a calculated one from the Alexandria database"}, "values": {"sites": {"V": {"Vzz_1e21_V_per_m2": 2.79, "asymmetry": 0.36, "Vzz_axis": "along c (towards a neighbouring Rh)", "isotope": "51V", "quadrupole_coupling_size_MHz": 3.51, "highest_NQR_line_MHz": 0.742}, "Rh1": {"Vzz_1e21_V_per_m2": -1.91, "asymmetry": 0.0}, "Rh2": {"Vzz_1e21_V_per_m2": 4.21, "asymmetry": 0.55}, "Pd": {"Vzz_1e21_V_per_m2": -3.8, "asymmetry": 0.0, "isotope": "105Pd", "quadrupole_coupling_size_MHz": 60.6, "highest_NQR_line_MHz": 18.2}}}, "ground_state": {"method": "r²SCAN", "program": "our DFT code", "energy_above_hull_meV_per_atom": 61, "magnetic_order": "ferromagnetic"}, "notes_on_the_results": {"notes": ["By Löwdin's projections, V's d orbitals hold 3.77 electrons, and dxy + dx²−y² − (dxz + dyz)/2 − dz² is +0.09, with z along the axis of Vzz. These counts move charge from anions to cations, so they compare only between sites with like neighbours, and to about 0.03 electron. A positive imbalance makes Vzz more positive, but uneven p orbitals, which aren't counted, often outweigh it.", "At Rh1, Rh2 and Pd, a coarser mesh of k-points may change the gradient by up to a quarter, or by 0.04 × 10²¹ V/m² where it is small."]}, "run_times": {"this_property": ["Our DFT code, r²SCAN single point with electric field gradients, 2 runs (18 atoms, spin-polarised): 65 s (490 k-points) and 1.8 min (972 k-points) on 16 vCPUs (Intel Xeon).", "Our DFT code, r²SCAN single point (18 atoms, 480 k-points, spin-polarised): 1.9 min on 16 vCPUs (Intel Xeon).", "Together these used 77 vCPU-minutes."]}}